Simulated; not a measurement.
{"material": "amorphous Hf₀.₈Dy₀.₂O₁.₉ on 4H-SiC", "family": "amorphous insulators on GaN and silicon carbide", "design": {"channel": "4H-SiC", "host": "Hf", "guest": "Dy", "share": 0.2, "nitrogen": 0}, "what": "one periodic stack of amorphous Hf₀.₈Dy₀.₂O₁.₉ and 4H-SiC(0001), with two interfaces", "formula": "Dy6Hf24C120H24O69Si120", "method": "Quenched from the melt with the learned potential PET-MAD, and partly relaxed in r²SCAN (our DFT code) with the channel's inner planes held. The barriers use this stack's line-up, HSE06 edges for the channel, and dielectric-dependent PBE0 edges for the vibrating glass. The channel is two mirrored halves, whose backs are capped with hydrogen and face each other across a gap.", "check_against_measurements": {"summary": "Barriers for holes were compared with 18 photoemission values from three groups, mostly of simple oxides on GaN. A change of insulator within one group's values was 0.63 eV off, against 1.03 eV for predicting no change, but among the metal oxides alone it was hardly better than predicting no change. Barriers for electrons failed the same check (1.6 eV off, no better than no change), and oxynitrides, the interface's own dipole and the other properties are unchecked.", "properties": {"barrier for holes": {"bar": "missed, with an error in a change of 0.63 eV, where 0.5 was allowed and predicting no change gives 1.03", "least_change_taken_as_resolved": "0.65 eV"}}, "failed": {"barrier for electrons": "an error in a change of 1.63 eV, against a bar of 0.50 and 1.60 for predicting no change"}}, "known_limit": "Against 12 measured cases on GaN and SiC, ten of this method's conduction edges were within about 0.8 eV, as often high as low. MgO's was about 3 eV too low, and that of an oxide of Al and Ti 1.5 eV too high. So a change in the barrier for electrons between insulators was no better than predicting none. Where our DFT code holds a lanthanide's 4f shell in the core, it uses pslibrary's PAW files with an added f projector. That projector was set by agreement with VASP, so a repeat in VASP isn't wholly independent.", "caveats": ["The learned potential treated Dy as Y. DFT has Dy with its 4f shell in the core, so the edges leave out any 4f levels.", "By our own rule, a cell is partly crystallised if its cations' strongest Bragg peak is over half a perfect crystal's. Glassy ones have 0.15 to 0.4 of it, and some lie between.", "The hybrid's gaps of these glasses can miss those of real films by about 2 eV either way. Silica's is 9.9 eV against a measured 8.9 (Afanas'ev and Stesmans, 2000), and MgO's barriers on GaN are 2.3 eV for holes and 0.1 for electrons, against a measured 1.2 and 2.8 (Supardan and colleagues, 2019)."], "against_photoemission": "This very pair wasn't compared. In the check's HfO₂ on 4H-SiC, the insulator's conduction edge over the channel's valence edge is 0.23 eV above one group's measured value, and the barrier for holes is 0.57 eV above one group's measured value. This design may miss by another amount.", "quench_ps": 13.8, "partly_crystallised": false, "strongest_bragg_peak_of_the_cations": 0.289, "barriers_ev": {"electrons": 0.818, "holes": 2.248}, "r2scan_gap_at_one_k_point_ev": 2.95, "largest_force_left_ev_angstrom": 0.091, "structure_from_learned_potential": {"lattice_angstrom": [[9.228, 5.328, 0.0], [-9.228, 5.328, 0.0], [0.0, 0.0, 43.853]], "sites_fractional": [["Si", 0.0002, 0.5054, 0.6248], ["Si", 0.1714, 0.8397, 0.6255], ["Si", 0.0063, 0.0071, 0.6253], ["Si", 0.1655, 0.3395, 0.6243], ["Si", 0.3318, 0.6704, 0.6266], ["Si", 0.3331, 0.1731, 0.6262], ["Si", 0.5001, 0.503, 0.6247], ["Si", 0.6654, 0.8324, 0.6253], ["Si", 0.5043, 0.0065, 0.6257], ["Si", 0.6689, 0.3373, 0.6243], ["Si", 0.8376, 0.6734, 0.6256], ["Si", 0.8348, 0.1751, 0.624], ["C", 0.1681, 0.6715, 0.6114], ["C", 0.3366, 0.0063, 0.6118], ["C", 0.1686, 0.1727, 0.6104], ["C", 0.3343, 0.506, 0.6108], ["C", 0.4998, 0.836, 0.6115], ["C", 0.5008, 0.3364, 0.6111], ["C", 0.6688, 0.6693, 0.6109], ["C", 0.8344, 0.0036, 0.6124], ["C", 0.6678, 0.1706, 0.6097], ["C", 0.8342, 0.5053, 0.6106], ["C", 0.0045, 0.8392, 0.6108], ["C", 0.9996, 0.3389, 0.6098], ["Si", 0.1671, 0.6675, 0.5679], ["Si", 0.3338, 0.0012, 0.5681], ["Si", 0.1671, 0.1674, 0.5676], ["Si", 0.3335, 0.5014, 0.5678], ["Si", 0.4996, 0.8334, 0.568], ["Si", 0.4998, 0.3336, 0.5678], ["Si", 0.667, 0.667, 0.5677], ["Si", 0.8334, 0.0005, 0.5681], ["Si", 0.6666, 0.1671, 0.5672], ["Si", 0.8334, 0.501, 0.5676], ["Si", 0.001, 0.8343, 0.5677], ["Si", 0.9997, 0.3342, 0.5672], ["C", 0.1667, 0.5, 0.5533], ["C", 0.3333, 0.8333, 0.5533], ["C", 0.1667, 1.0, 0.5533], ["C", 0.3333, 0.3333, 0.5533], ["C", 0.5, 0.6667, 0.5533], ["C", 0.5, 0.1667, 0.5533], ["C", 0.6667, 0.5, 0.5533], ["C", 0.8333, 0.8333, 0.5533], ["C", 0.6667, 1.0, 0.5533], ["C", 0.8333, 0.3333, 0.5533], ["C", 0.0, 0.6667, 0.5533], ["C", 0.0, 0.1667, 0.5533], ["Si", 0.1667, 0.5, 0.5101], ["Si", 0.3333, 0.8333, 0.5101], ["Si", 0.1667, 1.0, 0.5101], ["Si", 0.3333, 0.3333, 0.5101], ["Si", 0.5, 0.6667, 0.5101], ["Si", 0.5, 0.1667, 0.5101], ["Si", 0.6667, 0.5, 0.5101], ["Si", 0.8333, 0.8333, 0.5101], ["Si", 0.6667, 1.0, 0.5101], ["Si", 0.8333, 0.3333, 0.5101], ["Si", 0.0, 0.6667, 0.5101], ["Si", 0.0, 0.1667, 0.5101], ["C", 0.1667, 0.6667, 0.4957], ["C", 0.3333, 0.0, 0.4957], ["C", 0.1667, 0.1667, 0.4957], ["C", 0.3333, 0.5, 0.4957], ["C", 0.5, 0.8333, 0.4957], ["C", 0.5, 0.3333, 0.4957], ["C", 0.6667, 0.6667, 0.4957], ["C", 0.8333, 0.0, 0.4957], ["C", 0.6667, 0.1667, 0.4957], ["C", 0.8333, 0.5, 0.4957], ["C", 0.0, 0.8333, 0.4957], ["C", 0.0, 0.3333, 0.4957], ["Si", 0.1667, 0.6667, 0.4526], ["Si", 0.3333, 0.0, 0.4526], ["Si", 0.1667, 0.1667, 0.4526], ["Si", 0.3333, 0.5, 0.4526], ["Si", 0.5, 0.8333, 0.4526], ["Si", 0.5, 0.3333, 0.4526], ["Si", 0.6667, 0.6667, 0.4526], ["Si", 0.8333, 0.0, 0.4526], ["Si", 0.6667, 0.1667, 0.4526], ["Si", 0.8333, 0.5, 0.4526], ["Si", 0.0, 0.8333, 0.4526], ["Si", 0.0, 0.3333, 0.4526], ["C", 1.0, 0.5, 0.4384], ["C", 0.1667, 0.8333, 0.4384], ["C", 0.0, 0.0, 0.4384], ["C", 0.1667, 0.3333, 0.4384], ["C", 0.3333, 0.6667, 0.4384], ["C", 0.3333, 0.1667, 0.4384], ["C", 0.5, 0.5, 0.4384], ["C", 0.6667, 0.8333, 0.4384], ["C", 0.5, 1.0, 0.4384], ["C", 0.6667, 0.3333, 0.4384], ["C", 0.8333, 0.6667, 0.4384], ["C", 0.8333, 0.1667, 0.4384], ["Si", 1.0, 0.5, 0.3952], ["Si", 0.1667, 0.8333, 0.3952], ["Si", 0.0, 0.0, 0.3952], ["Si", 0.1667, 0.3333, 0.3952], ["Si", 0.3333, 0.6667, 0.3952], ["Si", 0.3333, 0.1667, 0.3952], ["Si", 0.5, 0.5, 0.3952], ["Si", 0.6667, 0.8333, 0.3952], ["Si", 0.5, 1.0, 0.3952], ["Si", 0.6667, 0.3333, 0.3952], ["Si", 0.8333, 0.6667, 0.3952], ["Si", 0.8333, 0.1667, 0.3952], ["C", 0.1667, 0.6667, 0.3809], ["C", 0.3333, 0.0, 0.3809], ["C", 0.1667, 0.1667, 0.3809], ["C", 0.3333, 0.5, 0.3809], ["C", 0.5, 0.8333, 0.3809], ["C", 0.5, 0.3333, 0.3809], ["C", 0.6667, 0.6667, 0.3809], ["C", 0.8333, 0.0, 0.3809], ["C", 0.6667, 0.1667, 0.3809], ["C", 0.8333, 0.5, 0.3809], ["C", 0.0, 0.8333, 0.3809], ["C", 0.0, 0.3333, 0.3809], ["H", 0.1667, 0.6667, 0.3565], ["H", 0.3333, 0.0, 0.3565], ["H", 0.1667, 0.1667, 0.3565], ["H", 0.3333, 0.5, 0.3565], ["H", 0.5, 0.8333, 0.3565], ["H", 0.5, 0.3333, 0.3565], ["H", 0.6667, 0.6667, 0.3565], ["H", 0.8333, 0.0, 0.3565], ["H", 0.6667, 0.1667, 0.3565], ["H", 0.8333, 0.5, 0.3565], ["H", 0.0, 0.8333, 0.3565], ["H", 0.0, 0.3333, 0.3565], ["Si", 0.9982, 0.5009, 0.0027], ["Si", 0.1654, 0.8349, 0.0027], ["Si", 0.9986, 0.0015, 0.9993], ["Si", 0.1662, 0.3342, 0.9989], ["Si", 0.3312, 0.668, 0.9998], ["Si", 0.3322, 0.1659, 0.9993], ["Si", 0.5009, 0.5005, 0.9986], ["Si", 0.6672, 0.8344, 0.9989], ["Si", 0.5005, 0.0015, 0.9995], ["Si", 0.668, 0.3373, 0.9998], ["Si", 0.8341, 0.6665, 0.0], ["Si", 0.8323, 0.1655, 0.0011], ["C", 0.1662, 0.6679, 0.0153], ["C", 0.334, 0.0009, 0.0148], ["C", 0.166, 0.1675, 0.0133], ["C", 0.3339, 0.5011, 0.0133], ["C", 0.5, 0.8341, 0.0132], ["C", 0.4988, 0.3334, 0.0136], ["C", 0.667, 0.6675, 0.0134], ["C", 0.8325, 0.9995, 0.0147], ["C", 0.6661, 0.1684, 0.0139], ["C", 0.8324, 0.5015, 0.0156], ["C", 0.9979, 0.8348, 0.0143], ["C", 0.9999, 0.3333, 0.0145], ["Si", 0.1669, 0.6669, 0.058], ["Si", 0.3339, 0.0006, 0.0576], ["Si", 0.1665, 0.1669, 0.0569], ["Si", 0.3336, 0.5001, 0.0569], ["Si", 0.5002, 0.8335, 0.0569], ["Si", 0.4996, 0.3334, 0.057], ["Si", 0.6666, 0.6668, 0.0569], ["Si", 0.8332, 0.9996, 0.0574], ["Si", 0.6663, 0.1669, 0.0572], ["Si", 0.8327, 0.5003, 0.058], ["Si", 0.9991, 0.8337, 0.0576], ["Si", 0.0001, 0.333, 0.0576], ["C", 0.1667, 0.5, 0.0716], ["C", 0.3333, 0.8333, 0.0716], ["C", 0.1667, 1.0, 0.0716], ["C", 0.3333, 0.3333, 0.0716], ["C", 0.5, 0.6667, 0.0716], ["C", 0.5, 0.1667, 0.0716], ["C", 0.6667, 0.5, 0.0716], ["C", 0.8333, 0.8333, 0.0716], ["C", 0.6667, 1.0, 0.0716], ["C", 0.8333, 0.3333, 0.0716], ["C", 0.0, 0.6667, 0.0716], ["C", 0.0, 0.1667, 0.0716], ["Si", 0.1667, 0.5, 0.1148], ["Si", 0.3333, 0.8333, 0.1148], ["Si", 0.1667, 1.0, 0.1148], ["Si", 0.3333, 0.3333, 0.1148], ["Si", 0.5, 0.6667, 0.1148], ["Si", 0.5, 0.1667, 0.1148], ["Si", 0.6667, 0.5, 0.1148], ["Si", 0.8333, 0.8333, 0.1148], ["Si", 0.6667, 1.0, 0.1148], ["Si", 0.8333, 0.3333, 0.1148], ["Si", 0.0, 0.6667, 0.1148], ["Si", 0.0, 0.1667, 0.1148], ["C", 0.1667, 0.6667, 0.1292], ["C", 0.3333, 0.0, 0.1292], ["C", 0.1667, 0.1667, 0.1292], ["C", 0.3333, 0.5, 0.1292], ["C", 0.5, 0.8333, 0.1292], ["C", 0.5, 0.3333, 0.1292], ["C", 0.6667, 0.6667, 0.1292], ["C", 0.8333, 0.0, 0.1292], ["C", 0.6667, 0.1667, 0.1292], ["C", 0.8333, 0.5, 0.1292], ["C", 0.0, 0.8333, 0.1292], ["C", 0.0, 0.3333, 0.1292], ["Si", 0.1667, 0.6667, 0.1723], ["Si", 0.3333, 0.0, 0.1723], ["Si", 0.1667, 0.1667, 0.1723], ["Si", 0.3333, 0.5, 0.1723], ["Si", 0.5, 0.8333, 0.1723], ["Si", 0.5, 0.3333, 0.1723], ["Si", 0.6667, 0.6667, 0.1723], ["Si", 0.8333, 0.0, 0.1723], ["Si", 0.6667, 0.1667, 0.1723], ["Si", 0.8333, 0.5, 0.1723], ["Si", 0.0, 0.8333, 0.1723], ["Si", 0.0, 0.3333, 0.1723], ["C", 1.0, 0.5, 0.1865], ["C", 0.1667, 0.8333, 0.1865], ["C", 0.0, 0.0, 0.1865], ["C", 0.1667, 0.3333, 0.1865], ["C", 0.3333, 0.6667, 0.1865], ["C", 0.3333, 0.1667, 0.1865], ["C", 0.5, 0.5, 0.1865], ["C", 0.6667, 0.8333, 0.1865], ["C", 0.5, 1.0, 0.1865], ["C", 0.6667, 0.3333, 0.1865], ["C", 0.8333, 0.6667, 0.1865], ["C", 0.8333, 0.1667, 0.1865], ["Si", 1.0, 0.5, 0.2297], ["Si", 0.1667, 0.8333, 0.2297], ["Si", 0.0, 0.0, 0.2297], ["Si", 0.1667, 0.3333, 0.2297], ["Si", 0.3333, 0.6667, 0.2297], ["Si", 0.3333, 0.1667, 0.2297], ["Si", 0.5, 0.5, 0.2297], ["Si", 0.6667, 0.8333, 0.2297], ["Si", 0.5, 1.0, 0.2297], ["Si", 0.6667, 0.3333, 0.2297], ["Si", 0.8333, 0.6667, 0.2297], ["Si", 0.8333, 0.1667, 0.2297], ["C", 0.1667, 0.6667, 0.244], ["C", 0.3333, 0.0, 0.244], ["C", 0.1667, 0.1667, 0.244], ["C", 0.3333, 0.5, 0.244], ["C", 0.5, 0.8333, 0.244], ["C", 0.5, 0.3333, 0.244], ["C", 0.6667, 0.6667, 0.244], ["C", 0.8333, 0.0, 0.244], ["C", 0.6667, 0.1667, 0.244], ["C", 0.8333, 0.5, 0.244], ["C", 0.0, 0.8333, 0.244], ["C", 0.0, 0.3333, 0.244], ["H", 0.1667, 0.6667, 0.2684], ["H", 0.3333, 0.0, 0.2684], ["H", 0.1667, 0.1667, 0.2684], ["H", 0.3333, 0.5, 0.2684], ["H", 0.5, 0.8333, 0.2684], ["H", 0.5, 0.3333, 0.2684], ["H", 0.6667, 0.6667, 0.2684], ["H", 0.8333, 0.0, 0.2684], ["H", 0.6667, 0.1667, 0.2684], ["H", 0.8333, 0.5, 0.2684], ["H", 0.0, 0.8333, 0.2684], ["H", 0.0, 0.3333, 0.2684], ["Hf", 0.0353, 0.6715, 0.9337], ["Hf", 0.5963, 0.084, 0.8132], ["O", 0.6566, 0.1332, 0.7171], ["O", 0.664, 0.7344, 0.842], ["O", 0.4475, 0.6157, 0.7858], ["O", 0.5491, 0.3389, 0.8383], ["O", 0.4337, 0.044, 0.8403], ["Hf", 0.7034, 0.4406, 0.8084], ["O", 0.6783, 0.8456, 0.9615], ["O", 0.0608, 0.0186, 0.7872], ["O", 0.2105, 0.808, 0.9102], ["O", 0.6018, 0.9029, 0.8861], ["O", 0.3793, 0.0829, 0.8971], ["O", 0.981, 0.3933, 0.7261], ["O", 0.8008, 0.7754, 0.7795], ["O", 0.3313, 0.1817, 0.6638], ["O", 0.3802, 0.2694, 0.7278], ["O", 0.1235, 0.4544, 0.7938], ["Hf", 0.4145, 0.453, 0.7544], ["Dy", 0.9894, 0.7835, 0.8056], ["O", 0.605, 0.4704, 0.7735], ["Hf", 0.6388, 0.7981, 0.7984], ["Hf", 0.8311, 0.7374, 0.8714], ["O", 0.8629, 0.9247, 0.8928], ["O", 0.1005, 0.0228, 0.7253], ["Hf", 0.9005, 0.976, 0.7488], ["O", 0.3148, 0.6643, 0.9625], ["Hf", 0.8082, 0.061, 0.8656], ["O", 0.3561, 0.9814, 0.7196], ["O", 0.0377, 0.8502, 0.8539], ["O", 0.7063, 0.1845, 0.857], ["O", 0.8591, 0.1596, 0.9069], ["O", 0.1556, 0.3421, 0.6606], ["Hf", 0.6682, 0.5242, 0.9319], ["Hf", 0.5491, 0.2192, 0.872], ["O", 0.8503, 0.793, 0.7222], ["O", 0.4874, 0.097, 0.7744], ["O", 0.6827, 0.3558, 0.9628], ["O", 0.3261, 0.1477, 0.9623], ["Hf", 0.9418, 0.3835, 0.7691], ["Dy", 0.5046, 0.2027, 0.6958], ["O", 0.3024, 0.7486, 0.7508], ["O", 0.7397, 0.4316, 0.7166], ["Hf", 0.8345, 0.9935, 0.9355], ["O", 0.6886, 0.9272, 0.7583], ["Hf", 0.3345, 0.9954, 0.9379], ["O", 0.1602, 0.8365, 0.9649], ["O", 0.6756, 0.3323, 0.6616], ["O", 0.8243, 0.6054, 0.8349], ["Hf", 0.8547, 0.3651, 0.691], ["Hf", 0.6952, 0.0058, 0.6891], ["Hf", 0.0894, 0.2158, 0.8031], ["O", 0.0663, 0.7235, 0.7154], ["Hf", 0.5021, 0.7032, 0.8736], ["O", 0.7236, 0.9939, 0.8217], ["Dy", 0.8305, 0.3197, 0.9307], ["O", 0.8278, 0.1863, 0.6621], ["O", 0.8925, 0.5582, 0.7755], ["O", 0.1655, 0.3417, 0.9616], ["O", 0.6346, 0.6296, 0.8978], ["O", 0.0254, 0.0122, 0.6628], ["Hf", 0.262, 0.7802, 0.7017], ["O", 0.3533, 0.7047, 0.8436], ["Hf", 0.003, 0.8427, 0.6903], ["O", 0.5156, 0.5031, 0.9613], ["O", 0.0023, 0.1712, 0.8435], ["O", 0.6605, 0.3592, 0.9059], ["Dy", 0.1776, 0.2232, 0.6951], ["O", 0.5025, 0.8305, 0.7091], ["O", 0.4865, 0.8745, 0.7947], ["O", 0.83, 0.1581, 0.9637], ["O", 0.8786, 0.6425, 0.9061], ["O", 0.9933, 0.504, 0.6621], ["O", 0.9881, 0.0021, 0.9618], ["O", 0.5195, 0.0175, 0.663], ["O", 0.4935, 0.0025, 0.9619], ["O", 0.8414, 0.6583, 0.962], ["O", 0.1778, 0.843, 0.6637], ["Hf", 0.5024, 0.9429, 0.7486], ["Hf", 0.2183, 0.5053, 0.9331], ["O", 0.7583, 0.2881, 0.797], ["O", 0.9964, 0.5054, 0.9652], ["O", 0.2878, 0.289, 0.7846], ["Hf", 0.4734, 0.6302, 0.6923], ["Dy", 0.2803, 0.0906, 0.7598], ["Dy", 0.2514, 0.8563, 0.8599], ["O", 0.3509, 0.5522, 0.9003], ["O", 0.5833, 0.5968, 0.7264], ["O", 0.9469, 0.1867, 0.7714], ["O", 0.4961, 0.5081, 0.6619], ["Hf", 0.2878, 0.6765, 0.7967], ["O", 0.3274, 0.6746, 0.6651], ["O", 0.1865, 0.7813, 0.8101], ["O", 0.3092, 0.4791, 0.7184], ["Hf", 0.7656, 0.5951, 0.7415], ["O", 0.6537, 0.8226, 0.6632], ["O", 0.855, 0.6929, 0.6626], ["O", 0.8806, 0.0641, 0.7106], ["O", 0.0476, 0.5037, 0.9126]]}, "structure_after_r2scan": {"lattice_angstrom": [[9.228, 5.328, 0.0], [-9.228, 5.328, 0.0], [0.0, 0.0, 43.853]], "sites_fractional": [["Si", 1.0, 0.5024, 0.6244], ["Si", 0.1706, 0.8362, 0.6253], ["Si", 0.0059, 0.0036, 0.6252], ["Si", 0.1649, 0.3358, 0.6244], ["Si", 0.3312, 0.6663, 0.6262], ["Si", 0.3333, 0.1697, 0.6258], ["Si", 0.4997, 0.4997, 0.6242], ["Si", 0.6644, 0.8286, 0.625], ["Si", 0.5035, 0.003, 0.6254], ["Si", 0.6683, 0.3338, 0.6242], ["Si", 0.8365, 0.67, 0.6253], ["Si", 0.8341, 0.1714, 0.624], ["C", 0.1677, 0.6686, 0.6112], ["C", 0.3358, 0.003, 0.6117], ["C", 0.1683, 0.1697, 0.6104], ["C", 0.3336, 0.5024, 0.6107], ["C", 0.4992, 0.8331, 0.6114], ["C", 0.5008, 0.3336, 0.6109], ["C", 0.6681, 0.6664, 0.6106], ["C", 0.834, 0.0006, 0.6125], ["C", 0.6675, 0.1675, 0.6096], ["C", 0.8337, 0.5024, 0.6106], ["C", 0.0038, 0.8361, 0.6107], ["C", 0.9992, 0.3358, 0.6099], ["Si", 0.167, 0.667, 0.5678], ["Si", 0.3337, 0.0006, 0.568], ["Si", 0.1671, 0.167, 0.5676], ["Si", 0.3333, 0.5007, 0.5677], ["Si", 0.4994, 0.8329, 0.568], ["Si", 0.4999, 0.333, 0.5677], ["Si", 0.6669, 0.6665, 0.5676], ["Si", 0.8334, 1.0, 0.5681], ["Si", 0.6666, 0.1666, 0.5672], ["Si", 0.8332, 0.5004, 0.5676], ["Si", 0.001, 0.8338, 0.5677], ["Si", 0.9995, 0.3336, 0.5673], ["C", 0.1667, 0.5, 0.5533], ["C", 0.3333, 0.8333, 0.5533], ["C", 0.1667, 1.0, 0.5533], ["C", 0.3333, 0.3333, 0.5533], ["C", 0.5, 0.6667, 0.5533], ["C", 0.5, 0.1667, 0.5533], ["C", 0.6667, 0.5, 0.5533], ["C", 0.8333, 0.8333, 0.5533], ["C", 0.6667, 1.0, 0.5533], ["C", 0.8333, 0.3333, 0.5533], ["C", 0.0, 0.6667, 0.5533], ["C", 0.0, 0.1667, 0.5533], ["Si", 0.1667, 0.5, 0.5101], ["Si", 0.3333, 0.8333, 0.5101], ["Si", 0.1667, 1.0, 0.5101], ["Si", 0.3333, 0.3333, 0.5101], ["Si", 0.5, 0.6667, 0.5101], ["Si", 0.5, 0.1667, 0.5101], ["Si", 0.6667, 0.5, 0.5101], ["Si", 0.8333, 0.8333, 0.5101], ["Si", 0.6667, 1.0, 0.5101], ["Si", 0.8333, 0.3333, 0.5101], ["Si", 0.0, 0.6667, 0.5101], ["Si", 0.0, 0.1667, 0.5101], ["C", 0.1667, 0.6667, 0.4957], ["C", 0.3333, 0.0, 0.4957], ["C", 0.1667, 0.1667, 0.4957], ["C", 0.3333, 0.5, 0.4957], ["C", 0.5, 0.8333, 0.4957], ["C", 0.5, 0.3333, 0.4957], ["C", 0.6667, 0.6667, 0.4957], ["C", 0.8333, 0.0, 0.4957], ["C", 0.6667, 0.1667, 0.4957], ["C", 0.8333, 0.5, 0.4957], ["C", 0.0, 0.8333, 0.4957], ["C", 0.0, 0.3333, 0.4957], ["Si", 0.1667, 0.6667, 0.4526], ["Si", 0.3333, 0.0, 0.4526], ["Si", 0.1667, 0.1667, 0.4526], ["Si", 0.3333, 0.5, 0.4526], ["Si", 0.5, 0.8333, 0.4526], ["Si", 0.5, 0.3333, 0.4526], ["Si", 0.6667, 0.6667, 0.4526], ["Si", 0.8333, 0.0, 0.4526], ["Si", 0.6667, 0.1667, 0.4526], ["Si", 0.8333, 0.5, 0.4526], ["Si", 0.0, 0.8333, 0.4526], ["Si", 0.0, 0.3333, 0.4526], ["C", 1.0, 0.5, 0.4384], ["C", 0.1667, 0.8333, 0.4384], ["C", 0.0, 0.0, 0.4384], ["C", 0.1667, 0.3333, 0.4384], ["C", 0.3333, 0.6667, 0.4384], ["C", 0.3333, 0.1667, 0.4384], ["C", 0.5, 0.5, 0.4384], ["C", 0.6667, 0.8333, 0.4384], ["C", 0.5, 1.0, 0.4384], ["C", 0.6667, 0.3333, 0.4384], ["C", 0.8333, 0.6667, 0.4384], ["C", 0.8333, 0.1667, 0.4384], ["Si", 1.0, 0.5, 0.3952], ["Si", 0.1667, 0.8333, 0.3952], ["Si", 0.0, 0.0, 0.3952], ["Si", 0.1667, 0.3333, 0.3952], ["Si", 0.3333, 0.6667, 0.3952], ["Si", 0.3333, 0.1667, 0.3952], ["Si", 0.5, 0.5, 0.3952], ["Si", 0.6667, 0.8333, 0.3952], ["Si", 0.5, 1.0, 0.3952], ["Si", 0.6667, 0.3333, 0.3952], ["Si", 0.8333, 0.6667, 0.3952], ["Si", 0.8333, 0.1667, 0.3952], ["C", 0.1667, 0.6667, 0.3809], ["C", 0.3333, 0.0, 0.3809], ["C", 0.1667, 0.1667, 0.3809], ["C", 0.3333, 0.5, 0.3809], ["C", 0.5, 0.8333, 0.3809], ["C", 0.5, 0.3333, 0.3809], ["C", 0.6667, 0.6667, 0.3809], ["C", 0.8333, 0.0, 0.3809], ["C", 0.6667, 0.1667, 0.3809], ["C", 0.8333, 0.5, 0.3809], ["C", 0.0, 0.8333, 0.3809], ["C", 0.0, 0.3333, 0.3809], ["H", 0.1667, 0.6667, 0.3565], ["H", 0.3333, 0.0, 0.3565], ["H", 0.1667, 0.1667, 0.3565], ["H", 0.3333, 0.5, 0.3565], ["H", 0.5, 0.8333, 0.3565], ["H", 0.5, 0.3333, 0.3565], ["H", 0.6667, 0.6667, 0.3565], ["H", 0.8333, 0.0, 0.3565], ["H", 0.6667, 0.1667, 0.3565], ["H", 0.8333, 0.5, 0.3565], ["H", 0.0, 0.8333, 0.3565], ["H", 0.0, 0.3333, 0.3565], ["Si", 0.997, 0.4978, 0.0026], ["Si", 0.164, 0.8322, 0.0026], ["Si", 0.9981, 0.999, 0.9994], ["Si", 0.1653, 0.3313, 0.9991], ["Si", 0.3303, 0.6653, 0.9997], ["Si", 0.3312, 0.1633, 0.9991], ["Si", 0.5004, 0.498, 0.9986], ["Si", 0.6661, 0.8318, 0.9989], ["Si", 0.4993, 0.9987, 0.9994], ["Si", 0.6675, 0.3345, 0.9998], ["Si", 0.8329, 0.6639, 0.9999], ["Si", 0.8314, 0.1627, 0.0009], ["C", 0.1653, 0.6655, 0.0152], ["C", 0.333, 0.9985, 0.0147], ["C", 0.1656, 0.1653, 0.0133], ["C", 0.3333, 0.499, 0.0131], ["C", 0.4991, 0.8317, 0.0131], ["C", 0.4983, 0.331, 0.0134], ["C", 0.6662, 0.6653, 0.0133], ["C", 0.8319, 0.9973, 0.0146], ["C", 0.6655, 0.1659, 0.0137], ["C", 0.8317, 0.4992, 0.0155], ["C", 0.9972, 0.8325, 0.0143], ["C", 0.9989, 0.3307, 0.0144], ["Si", 0.1667, 0.6665, 0.0579], ["Si", 0.3337, 0.0, 0.0575], ["Si", 0.1664, 0.1665, 0.0569], ["Si", 0.3336, 0.4997, 0.0568], ["Si", 0.4999, 0.8329, 0.0569], ["Si", 0.4995, 0.3328, 0.0568], ["Si", 0.6665, 0.6664, 0.0568], ["Si", 0.833, 0.9993, 0.0574], ["Si", 0.6661, 0.1664, 0.0571], ["Si", 0.8326, 0.4999, 0.0579], ["Si", 0.9988, 0.8332, 0.0575], ["Si", 0.9998, 0.3325, 0.0575], ["C", 0.1667, 0.5, 0.0716], ["C", 0.3333, 0.8333, 0.0716], ["C", 0.1667, 1.0, 0.0716], ["C", 0.3333, 0.3333, 0.0716], ["C", 0.5, 0.6667, 0.0716], ["C", 0.5, 0.1667, 0.0716], ["C", 0.6667, 0.5, 0.0716], ["C", 0.8333, 0.8333, 0.0716], ["C", 0.6667, 1.0, 0.0716], ["C", 0.8333, 0.3333, 0.0716], ["C", 0.0, 0.6667, 0.0716], ["C", 0.0, 0.1667, 0.0716], ["Si", 0.1667, 0.5, 0.1148], ["Si", 0.3333, 0.8333, 0.1148], ["Si", 0.1667, 1.0, 0.1148], ["Si", 0.3333, 0.3333, 0.1148], ["Si", 0.5, 0.6667, 0.1148], ["Si", 0.5, 0.1667, 0.1148], ["Si", 0.6667, 0.5, 0.1148], ["Si", 0.8333, 0.8333, 0.1148], ["Si", 0.6667, 1.0, 0.1148], ["Si", 0.8333, 0.3333, 0.1148], ["Si", 0.0, 0.6667, 0.1148], ["Si", 0.0, 0.1667, 0.1148], ["C", 0.1667, 0.6667, 0.1292], ["C", 0.3333, 0.0, 0.1292], ["C", 0.1667, 0.1667, 0.1292], ["C", 0.3333, 0.5, 0.1292], ["C", 0.5, 0.8333, 0.1292], ["C", 0.5, 0.3333, 0.1292], ["C", 0.6667, 0.6667, 0.1292], ["C", 0.8333, 0.0, 0.1292], ["C", 0.6667, 0.1667, 0.1292], ["C", 0.8333, 0.5, 0.1292], ["C", 0.0, 0.8333, 0.1292], ["C", 0.0, 0.3333, 0.1292], ["Si", 0.1667, 0.6667, 0.1723], ["Si", 0.3333, 0.0, 0.1723], ["Si", 0.1667, 0.1667, 0.1723], ["Si", 0.3333, 0.5, 0.1723], ["Si", 0.5, 0.8333, 0.1723], ["Si", 0.5, 0.3333, 0.1723], ["Si", 0.6667, 0.6667, 0.1723], ["Si", 0.8333, 0.0, 0.1723], ["Si", 0.6667, 0.1667, 0.1723], ["Si", 0.8333, 0.5, 0.1723], ["Si", 0.0, 0.8333, 0.1723], ["Si", 0.0, 0.3333, 0.1723], ["C", 1.0, 0.5, 0.1865], ["C", 0.1667, 0.8333, 0.1865], ["C", 0.0, 0.0, 0.1865], ["C", 0.1667, 0.3333, 0.1865], ["C", 0.3333, 0.6667, 0.1865], ["C", 0.3333, 0.1667, 0.1865], ["C", 0.5, 0.5, 0.1865], ["C", 0.6667, 0.8333, 0.1865], ["C", 0.5, 1.0, 0.1865], ["C", 0.6667, 0.3333, 0.1865], ["C", 0.8333, 0.6667, 0.1865], ["C", 0.8333, 0.1667, 0.1865], ["Si", 1.0, 0.5, 0.2297], ["Si", 0.1667, 0.8333, 0.2297], ["Si", 0.0, 0.0, 0.2297], ["Si", 0.1667, 0.3333, 0.2297], ["Si", 0.3333, 0.6667, 0.2297], ["Si", 0.3333, 0.1667, 0.2297], ["Si", 0.5, 0.5, 0.2297], ["Si", 0.6667, 0.8333, 0.2297], ["Si", 0.5, 1.0, 0.2297], ["Si", 0.6667, 0.3333, 0.2297], ["Si", 0.8333, 0.6667, 0.2297], ["Si", 0.8333, 0.1667, 0.2297], ["C", 0.1667, 0.6667, 0.244], ["C", 0.3333, 0.0, 0.244], ["C", 0.1667, 0.1667, 0.244], ["C", 0.3333, 0.5, 0.244], ["C", 0.5, 0.8333, 0.244], ["C", 0.5, 0.3333, 0.244], ["C", 0.6667, 0.6667, 0.244], ["C", 0.8333, 0.0, 0.244], ["C", 0.6667, 0.1667, 0.244], ["C", 0.8333, 0.5, 0.244], ["C", 0.0, 0.8333, 0.244], ["C", 0.0, 0.3333, 0.244], ["H", 0.1667, 0.6667, 0.2684], ["H", 0.3333, 0.0, 0.2684], ["H", 0.1667, 0.1667, 0.2684], ["H", 0.3333, 0.5, 0.2684], ["H", 0.5, 0.8333, 0.2684], ["H", 0.5, 0.3333, 0.2684], ["H", 0.6667, 0.6667, 0.2684], ["H", 0.8333, 0.0, 0.2684], ["H", 0.6667, 0.1667, 0.2684], ["H", 0.8333, 0.5, 0.2684], ["H", 0.0, 0.8333, 0.2684], ["H", 0.0, 0.3333, 0.2684], ["Hf", 0.0347, 0.6641, 0.934], ["Hf", 0.591, 0.0683, 0.8132], ["O", 0.6485, 0.1158, 0.7179], ["O", 0.6636, 0.7219, 0.8418], ["O", 0.4448, 0.601, 0.7854], ["O", 0.5452, 0.3195, 0.837], ["O", 0.4295, 0.0257, 0.8407], ["Hf", 0.7009, 0.4263, 0.8078], ["O", 0.6768, 0.8411, 0.9614], ["O", 0.0579, 0.0037, 0.787], ["O", 0.2092, 0.7984, 0.9104], ["O", 0.5957, 0.8868, 0.8852], ["O", 0.3763, 0.0713, 0.897], ["O", 0.9744, 0.3784, 0.7258], ["O", 0.7965, 0.7609, 0.7795], ["O", 0.333, 0.1761, 0.6635], ["O", 0.3794, 0.2571, 0.7275], ["O", 0.1195, 0.4396, 0.7929], ["Hf", 0.4123, 0.4398, 0.7539], ["Dy", 0.9857, 0.7686, 0.806], ["O", 0.6013, 0.4552, 0.773], ["Hf", 0.6348, 0.7834, 0.7983], ["Hf", 0.8277, 0.7213, 0.8717], ["O", 0.8577, 0.9101, 0.893], ["O", 0.0978, 0.0132, 0.7248], ["Hf", 0.8954, 0.9628, 0.7484], ["O", 0.3129, 0.6599, 0.9622], ["Hf", 0.8043, 0.0466, 0.8655], ["O", 0.3504, 0.9679, 0.7193], ["O", 0.0345, 0.8342, 0.854], ["O", 0.7017, 0.1688, 0.8569], ["O", 0.8547, 0.1488, 0.9064], ["O", 0.1542, 0.3355, 0.6607], ["Hf", 0.6658, 0.5113, 0.9324], ["Hf", 0.5453, 0.2049, 0.8718], ["O", 0.8488, 0.7804, 0.7223], ["O", 0.4811, 0.0817, 0.7746], ["O", 0.6829, 0.351, 0.9626], ["O", 0.3249, 0.1436, 0.962], ["Hf", 0.9368, 0.3672, 0.7688], ["Dy", 0.5039, 0.191, 0.6957], ["O", 0.2982, 0.7328, 0.7503], ["O", 0.7348, 0.4182, 0.7163], ["Hf", 0.8338, 0.9868, 0.9358], ["O", 0.683, 0.9113, 0.7581], ["Hf", 0.3312, 0.9892, 0.9382], ["O", 0.158, 0.8319, 0.9648], ["O", 0.6745, 0.326, 0.6615], ["O", 0.8197, 0.5898, 0.8349], ["Hf", 0.8556, 0.3607, 0.6899], ["Hf", 0.6905, 0.9963, 0.6887], ["Hf", 0.0852, 0.2001, 0.8026], ["O", 0.0604, 0.7094, 0.7146], ["Hf", 0.5005, 0.6873, 0.8734], ["O", 0.719, 0.9792, 0.8214], ["Dy", 0.8317, 0.3134, 0.9303], ["O", 0.8258, 0.1797, 0.6623], ["O", 0.8885, 0.5436, 0.7753], ["O", 0.164, 0.3359, 0.9616], ["O", 0.6301, 0.6109, 0.8971], ["O", 0.0262, 0.0064, 0.6626], ["Hf", 0.2565, 0.767, 0.7012], ["O", 0.3525, 0.6875, 0.8427], ["Hf", 0.0007, 0.835, 0.6899], ["O", 0.5145, 0.4983, 0.9612], ["O", 0.9977, 0.1538, 0.843], ["O", 0.6585, 0.3451, 0.9054], ["Dy", 0.1827, 0.2153, 0.6943], ["O", 0.4987, 0.8185, 0.7088], ["O", 0.4818, 0.8593, 0.7943], ["O", 0.8291, 0.153, 0.9633], ["O", 0.875, 0.6263, 0.9063], ["O", 0.9943, 0.5012, 0.6618], ["O", 0.9882, 0.9975, 0.9617], ["O", 0.5183, 0.0123, 0.6628], ["O", 0.4914, 0.9983, 0.9617], ["O", 0.8388, 0.6537, 0.9619], ["O", 0.176, 0.8367, 0.6636], ["Hf", 0.4974, 0.9291, 0.7484], ["Hf", 0.2192, 0.499, 0.9334], ["O", 0.7543, 0.2726, 0.797], ["O", 0.9945, 0.4989, 0.9651], ["O", 0.2822, 0.2746, 0.7834], ["Hf", 0.4713, 0.6199, 0.6921], ["Dy", 0.2759, 0.0774, 0.7593], ["Dy", 0.249, 0.8388, 0.86], ["O", 0.3479, 0.5387, 0.9002], ["O", 0.5812, 0.5843, 0.7258], ["O", 0.9431, 0.1717, 0.7709], ["O", 0.4945, 0.5012, 0.6614], ["Hf", 0.2842, 0.6606, 0.7963], ["O", 0.3254, 0.666, 0.6647], ["O", 0.1819, 0.7632, 0.8103], ["O", 0.3071, 0.4653, 0.7177], ["Hf", 0.7629, 0.5824, 0.7413], ["O", 0.6514, 0.8157, 0.6628], ["O", 0.8522, 0.6871, 0.6623], ["O", 0.8736, 0.0479, 0.7102], ["O", 0.0488, 0.4961, 0.9126]]}, "definitions": "The barrier for holes is the channel's valence edge less the insulator's, and that for electrons is the insulator's conduction edge less the channel's. By our own rule, the glass's valence edge passes over one filled level for every 20 anions, which in oxides usually puts it 0.2 to 0.7 eV under the highest, and with nitrogen can put it further. Its conduction edge passes over up to as many empty levels that are spread over fewer than ten atoms.", "run_times": ["r²SCAN and HSE06 on the channel's crystal in our DFT code (8 atoms): 8 s on 16 vCPUs (Intel Xeon).", "melt, quench and vibrations of the glass with PET-MAD, 6 runs (87 atoms): 1,244 to 1,996 s each on 4 vCPUs (AMD EPYC).", "r²SCAN relaxation of the glass in our DFT code, 6 runs (87 atoms): 182 to 443 s each on 16 vCPUs (Intel Xeon).", "levels of the glass in our DFT code, once with HSE06 and twice with dielectric-dependent PBE0, 6 runs (87 atoms): 542 to 656 s each on 16 vCPUs (Intel Xeon).", "melt and quench of the insulator on the channel with PET-MAD, 10 runs (267 atoms): 1,197 to 1,462 s each on 16 vCPUs (AMD EPYC).", "r²SCAN relaxation of the stack in our DFT code, 10 runs (363 atoms): 322 to 644 s each on 16 vCPUs (Intel Xeon)."]}